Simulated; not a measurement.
{"series": "A film of a wurtzite-type crystal (0001), 8 cation planes thick, at the polar bulk's lattice, between Ti-ended TiB₂(0001) electrodes", "what_changes": "the film", "about": "These values are gathered from the members' own records, and the series may have further members that aren't given here. A pair of members is compared in the methods that have both. The methods disagree on it if two put it in opposite orders, each by more than any stated margin, and it's otherwise too close to tell if one is within that margin. Signs are counted likewise. A percentage is null where the mean size is within the margin. Agreement between methods doesn't show that they're right.", "quantities": [{"quantity": "the electron barrier with the polarisation pointing away from the electrode, where HSE06 was also run in the whole stack, in eV", "methods_and_checks": ["Each is a shorted, periodic stack at 0 K, relaxed in r²SCAN+rVV10 in VASP from one domain, with interfaces that the learned potential PET-MAD proposed. The other methods are single points on that structure. The electrodes are strained onto the film, by amounts and in cells that can differ between members. An alloy is one ordered arrangement. A stack with an electrode of pure Fe, Co or Ni has collinear spin, and any other has no spin, even if it's magnetic. A barrier is the distance from the Fermi level to the film's band edge, extrapolated to its outermost cations along the straight line of the electrostatic potential at its middle's atoms, whose slope is the field. In a polar (001) fluorite that line is fitted with a tail from each face, which falls to 31% a plane, so its field is the one that the middle would have without the faces' distortions. The values with HSE06's edges are r²SCAN+rVV10's, moved by HSE06's shift of the edge in the film's bulk, so for one bulk their changes are r²SCAN+rVV10's own. These ideal interfaces miss our marks against measured ones, which are rough, oxidised and full of defects. Our 52 barriers with HSE06's edges are a mean of 0.6 eV (28%) off, counting three that we couldn't calculate as wholly wrong, and their changes between electrodes 0.47 eV (94%), with 71% of signs right. In GaN the Fermi level always came out too near the valence band, by up to 1.2 eV. In our own tests, HSE06 in the whole stack differed from its edges alone by a mean of 0.15 eV, and by up to 0.7 (25%). An electrode twice as thick moved two stacks' barriers by up to 0.07 eV (3%), and Quantum ESPRESSO matched VASP's PBEsol barriers to a mean of 0.01 eV (under 1%). Faces of nearly the same energy can have very different barriers, and the search can miss a lower one. Between HfO₂, Hf₀.₅Zr₀.₅O₂ and ZrO₂ on one electrode, beyond the usual shift between those films, 30% of the barriers differed by over 0.25 eV (14% of their mean), and the worst by 2.5 eV, which can reverse the change on switching. So such a difference may come from the face that was found, and not from the film or electrode."], "members": [{"member": "AlN", "note": "Its cell has 8 Å², with an electrode strained by up to 3%.", "HSE06's edges on r²SCAN+rVV10's line-up": 0.8, "HSE06 in the whole stack": 0.88}, {"member": "Al₀.₆₇Sc₀.₃₃N", "note": "Its cell has 28 Å², with an electrode strained by up to 7%. It has doubts on spin.", "HSE06's edges on r²SCAN+rVV10's line-up": 0.9, "HSE06 in the whole stack": 0.9}], "agreement": {"margin": 0.05, "HSE06 in the whole stack against HSE06's edges on r²SCAN+rVV10's line-up": {"on_each_member's_sign": {"agree": 2, "disagree": 0}, "on_each_pair's_order": {"agree": 0, "disagree": 0, "too_close_to_tell": 1}, "mean_difference": 0.04, "mean_absolute_difference_as_percent_of_the_mean_size": 4.7, "mean_absolute_difference_in_changes_between_members_as_percent_of_their_mean_size": 80.0}}}, {"quantity": "the electron barrier with the polarisation pointing towards the electrode, where HSE06 was also run in the whole stack, in eV", "methods_and_checks": ["Each is a shorted, periodic stack at 0 K, relaxed in r²SCAN+rVV10 in VASP from one domain, with interfaces that the learned potential PET-MAD proposed. The other methods are single points on that structure. The electrodes are strained onto the film, by amounts and in cells that can differ between members. An alloy is one ordered arrangement. A stack with an electrode of pure Fe, Co or Ni has collinear spin, and any other has no spin, even if it's magnetic. A barrier is the distance from the Fermi level to the film's band edge, extrapolated to its outermost cations along the straight line of the electrostatic potential at its middle's atoms, whose slope is the field. In a polar (001) fluorite that line is fitted with a tail from each face, which falls to 31% a plane, so its field is the one that the middle would have without the faces' distortions. The values with HSE06's edges are r²SCAN+rVV10's, moved by HSE06's shift of the edge in the film's bulk, so for one bulk their changes are r²SCAN+rVV10's own. These ideal interfaces miss our marks against measured ones, which are rough, oxidised and full of defects. Our 52 barriers with HSE06's edges are a mean of 0.6 eV (28%) off, counting three that we couldn't calculate as wholly wrong, and their changes between electrodes 0.47 eV (94%), with 71% of signs right. In GaN the Fermi level always came out too near the valence band, by up to 1.2 eV. In our own tests, HSE06 in the whole stack differed from its edges alone by a mean of 0.15 eV, and by up to 0.7 (25%). An electrode twice as thick moved two stacks' barriers by up to 0.07 eV (3%), and Quantum ESPRESSO matched VASP's PBEsol barriers to a mean of 0.01 eV (under 1%). Faces of nearly the same energy can have very different barriers, and the search can miss a lower one. Between HfO₂, Hf₀.₅Zr₀.₅O₂ and ZrO₂ on one electrode, beyond the usual shift between those films, 30% of the barriers differed by over 0.25 eV (14% of their mean), and the worst by 2.5 eV, which can reverse the change on switching. So such a difference may come from the face that was found, and not from the film or electrode."], "members": [{"member": "AlN", "note": "Its cell has 8 Å², with an electrode strained by up to 3%.", "HSE06's edges on r²SCAN+rVV10's line-up": 2.75, "HSE06 in the whole stack": 2.86}, {"member": "Al₀.₆₇Sc₀.₃₃N", "note": "Its cell has 28 Å², with an electrode strained by up to 7%. It has doubts on spin.", "HSE06's edges on r²SCAN+rVV10's line-up": 2.09, "HSE06 in the whole stack": 2.21}], "agreement": {"margin": 0.05, "HSE06 in the whole stack against HSE06's edges on r²SCAN+rVV10's line-up": {"on_each_member's_sign": {"agree": 2, "disagree": 0}, "on_each_pair's_order": {"agree": 1, "disagree": 0}, "mean_difference": 0.115, "mean_absolute_difference_as_percent_of_the_mean_size": 4.8, "mean_absolute_difference_in_changes_between_members_as_percent_of_their_mean_size": 1.5}}}, {"quantity": "the electron barrier at the top electrode, with the polarisation pointing towards it, with HSE06's band edges, in eV", "methods_and_checks": ["Each is a shorted, periodic stack at 0 K, relaxed in r²SCAN+rVV10 in VASP from one domain, with interfaces that the learned potential PET-MAD proposed. The other methods are single points on that structure. The electrodes are strained onto the film, by amounts and in cells that can differ between members. An alloy is one ordered arrangement. A stack with an electrode of pure Fe, Co or Ni has collinear spin, and any other has no spin, even if it's magnetic. A barrier is the distance from the Fermi level to the film's band edge, extrapolated to its outermost cations along the straight line of the electrostatic potential at its middle's atoms, whose slope is the field. In a polar (001) fluorite that line is fitted with a tail from each face, which falls to 31% a plane, so its field is the one that the middle would have without the faces' distortions. The values with HSE06's edges are r²SCAN+rVV10's, moved by HSE06's shift of the edge in the film's bulk, so for one bulk their changes are r²SCAN+rVV10's own. These ideal interfaces miss our marks against measured ones, which are rough, oxidised and full of defects. Our 52 barriers with HSE06's edges are a mean of 0.6 eV (28%) off, counting three that we couldn't calculate as wholly wrong, and their changes between electrodes 0.47 eV (94%), with 71% of signs right. In GaN the Fermi level always came out too near the valence band, by up to 1.2 eV. In our own tests, HSE06 in the whole stack differed from its edges alone by a mean of 0.15 eV, and by up to 0.7 (25%). An electrode twice as thick moved two stacks' barriers by up to 0.07 eV (3%), and Quantum ESPRESSO matched VASP's PBEsol barriers to a mean of 0.01 eV (under 1%). Faces of nearly the same energy can have very different barriers, and the search can miss a lower one. Between HfO₂, Hf₀.₅Zr₀.₅O₂ and ZrO₂ on one electrode, beyond the usual shift between those films, 30% of the barriers differed by over 0.25 eV (14% of their mean), and the worst by 2.5 eV, which can reverse the change on switching. So such a difference may come from the face that was found, and not from the film or electrode."], "members": [{"member": "AlN", "note": "Its cell has 8 Å², with an electrode strained by up to 3%.", "HSE06's edges on r²SCAN+rVV10's line-up": 2.75}, {"member": "Al₀.₆₇Sc₀.₃₃N", "note": "Its cell has 28 Å², with an electrode strained by up to 7%. It has doubts on spin.", "HSE06's edges on r²SCAN+rVV10's line-up": 2.09}, {"member": "Al₀.₇₅Sc₀.₂₅N", "note": "Its cell has 36 Å², with an electrode strained by up to 7%."}, {"member": "GaN", "note": "Its cell has 9 Å², with an electrode strained by up to 5%. The film is reconstructed at the face that the polarisation points towards, which can move a barrier by several tenths of an eV. ", "HSE06's edges on r²SCAN+rVV10's line-up": 1.35}, {"member": "Ga₀.₆₇Sc₀.₃₃N", "note": "Its cell has 28 Å², with an electrode strained by up to 5%. The film is reconstructed at the face that the polarisation points towards, which can move a barrier by several tenths of an eV. It has doubts on a rough line-up. ", "HSE06's edges on r²SCAN+rVV10's line-up": 1.56}, {"member": "Zn₀.₆₇Mg₀.₃₃O", "note": "Its cell has 27 Å², with an electrode strained by up to 7%. The film is reconstructed at the face that the polarisation points towards, which can move a barrier by several tenths of an eV. It has doubts on the k-mesh. ", "HSE06's edges on r²SCAN+rVV10's line-up": 0.9}]}, {"quantity": "the electron barrier at the top electrode, with the polarisation pointing towards it, in eV", "methods_and_checks": ["Each is a shorted, periodic stack at 0 K, relaxed in r²SCAN+rVV10 in VASP from one domain, with interfaces that the learned potential PET-MAD proposed. The other methods are single points on that structure. The electrodes are strained onto the film, by amounts and in cells that can differ between members. An alloy is one ordered arrangement. A stack with an electrode of pure Fe, Co or Ni has collinear spin, and any other has no spin, even if it's magnetic. A barrier is the distance from the Fermi level to the film's band edge, extrapolated to its outermost cations along the straight line of the electrostatic potential at its middle's atoms, whose slope is the field. In a polar (001) fluorite that line is fitted with a tail from each face, which falls to 31% a plane, so its field is the one that the middle would have without the faces' distortions. These ideal interfaces miss our marks against measured ones, which are rough, oxidised and full of defects. Our 52 barriers with HSE06's edges are a mean of 0.6 eV (28%) off, counting three that we couldn't calculate as wholly wrong, and their changes between electrodes 0.47 eV (94%), with 71% of signs right. In GaN the Fermi level always came out too near the valence band, by up to 1.2 eV. In our own tests, HSE06 in the whole stack differed from its edges alone by a mean of 0.15 eV, and by up to 0.7 (25%). An electrode twice as thick moved two stacks' barriers by up to 0.07 eV (3%), and Quantum ESPRESSO matched VASP's PBEsol barriers to a mean of 0.01 eV (under 1%). Faces of nearly the same energy can have very different barriers, and the search can miss a lower one. Between HfO₂, Hf₀.₅Zr₀.₅O₂ and ZrO₂ on one electrode, beyond the usual shift between those films, 30% of the barriers differed by over 0.25 eV (14% of their mean), and the worst by 2.5 eV, which can reverse the change on switching. So such a difference may come from the face that was found, and not from the film or electrode."], "members": [{"member": "AlN", "note": "Its cell has 8 Å², with an electrode strained by up to 3%.", "r²SCAN+rVV10": 2.66, "PBEsol": 2.24, "LDA": 2.33, "RPBE": 2.31, "TASK": 3.42}, {"member": "Al₀.₆₇Sc₀.₃₃N", "note": "Its cell has 28 Å², with an electrode strained by up to 7%. It has doubts on spin.", "r²SCAN+rVV10": 1.75, "PBEsol": 1.44, "LDA": 1.38, "RPBE": 1.56, "TASK": 2.14}, {"member": "Al₀.₇₅Sc₀.₂₅N", "note": "Its cell has 36 Å², with an electrode strained by up to 7%.", "r²SCAN+rVV10": 1.65, "PBEsol": 1.38, "LDA": 1.32, "RPBE": 1.49, "TASK": 1.97}, {"member": "GaN", "note": "Its cell has 9 Å², with an electrode strained by up to 5%. The film is reconstructed at the face that the polarisation points towards, which can move a barrier by several tenths of an eV. ", "r²SCAN+rVV10": 0.98, "PBEsol": 0.67, "LDA": 0.73, "RPBE": 0.76}, {"member": "Ga₀.₆₇Sc₀.₃₃N", "note": "Its cell has 28 Å², with an electrode strained by up to 5%. The film is reconstructed at the face that the polarisation points towards, which can move a barrier by several tenths of an eV. It has doubts on a rough line-up. ", "r²SCAN+rVV10": 1.23, "PBEsol": 1.0, "LDA": 1.06, "RPBE": 1.1}, {"member": "Zn₀.₆₇Mg₀.₃₃O", "note": "Its cell has 27 Å², with an electrode strained by up to 7%. The film is reconstructed at the face that the polarisation points towards, which can move a barrier by several tenths of an eV. It has doubts on the k-mesh. ", "r²SCAN+rVV10": 0.51, "PBEsol": 0.14, "LDA": 0.14, "RPBE": 0.33}], "agreement": {"margin": 0.05, "all methods": {"on_each_member's_sign": {"agree": 6, "disagree": 0}, "on_each_pair's_order": {"agree": 15, "disagree": 0}}, "PBEsol against r²SCAN+rVV10": {"on_each_member's_sign": {"agree": 6, "disagree": 0}, "on_each_pair's_order": {"agree": 15, "disagree": 0}, "mean_difference": -0.318, "mean_absolute_difference_as_percent_of_the_mean_size": 21.8, "mean_absolute_difference_in_changes_between_members_as_percent_of_their_mean_size": 9.3}, "LDA against r²SCAN+rVV10": {"on_each_member's_sign": {"agree": 6, "disagree": 0}, "on_each_pair's_order": {"agree": 15, "disagree": 0}, "mean_difference": -0.303, "mean_absolute_difference_as_percent_of_the_mean_size": 20.7, "mean_absolute_difference_in_changes_between_members_as_percent_of_their_mean_size": 10.1}, "RPBE against r²SCAN+rVV10": {"on_each_member's_sign": {"agree": 6, "disagree": 0}, "on_each_pair's_order": {"agree": 15, "disagree": 0}, "mean_difference": -0.205, "mean_absolute_difference_as_percent_of_the_mean_size": 14.0, "mean_absolute_difference_in_changes_between_members_as_percent_of_their_mean_size": 9.6}, "TASK against r²SCAN+rVV10": {"on_each_member's_sign": {"agree": 3, "disagree": 0}, "on_each_pair's_order": {"agree": 3, "disagree": 0}, "mean_difference": 0.49, "mean_absolute_difference_as_percent_of_the_mean_size": 24.3, "mean_absolute_difference_in_changes_between_members_as_percent_of_their_mean_size": 43.6}}}, {"quantity": "the electron barrier at the top electrode, with the polarisation pointing away from it, with HSE06's band edges, in eV", "methods_and_checks": ["Each is a shorted, periodic stack at 0 K, relaxed in r²SCAN+rVV10 in VASP from one domain, with interfaces that the learned potential PET-MAD proposed. The other methods are single points on that structure. The electrodes are strained onto the film, by amounts and in cells that can differ between members. An alloy is one ordered arrangement. A stack with an electrode of pure Fe, Co or Ni has collinear spin, and any other has no spin, even if it's magnetic. A barrier is the distance from the Fermi level to the film's band edge, extrapolated to its outermost cations along the straight line of the electrostatic potential at its middle's atoms, whose slope is the field. In a polar (001) fluorite that line is fitted with a tail from each face, which falls to 31% a plane, so its field is the one that the middle would have without the faces' distortions. The values with HSE06's edges are r²SCAN+rVV10's, moved by HSE06's shift of the edge in the film's bulk, so for one bulk their changes are r²SCAN+rVV10's own. These ideal interfaces miss our marks against measured ones, which are rough, oxidised and full of defects. Our 52 barriers with HSE06's edges are a mean of 0.6 eV (28%) off, counting three that we couldn't calculate as wholly wrong, and their changes between electrodes 0.47 eV (94%), with 71% of signs right. In GaN the Fermi level always came out too near the valence band, by up to 1.2 eV. In our own tests, HSE06 in the whole stack differed from its edges alone by a mean of 0.15 eV, and by up to 0.7 (25%). An electrode twice as thick moved two stacks' barriers by up to 0.07 eV (3%), and Quantum ESPRESSO matched VASP's PBEsol barriers to a mean of 0.01 eV (under 1%). Faces of nearly the same energy can have very different barriers, and the search can miss a lower one. Between HfO₂, Hf₀.₅Zr₀.₅O₂ and ZrO₂ on one electrode, beyond the usual shift between those films, 30% of the barriers differed by over 0.25 eV (14% of their mean), and the worst by 2.5 eV, which can reverse the change on switching. So such a difference may come from the face that was found, and not from the film or electrode."], "members": [{"member": "AlN", "note": "Its cell has 8 Å², with an electrode strained by up to 3%.", "HSE06's edges on r²SCAN+rVV10's line-up": 0.8}, {"member": "Al₀.₆₇Sc₀.₃₃N", "note": "Its cell has 28 Å², with an electrode strained by up to 7%. It has doubts on spin.", "HSE06's edges on r²SCAN+rVV10's line-up": 0.9}, {"member": "Al₀.₇₅Sc₀.₂₅N", "note": "Its cell has 36 Å², with an electrode strained by up to 7%.", "HSE06's edges on r²SCAN+rVV10's line-up": 1.52}, {"member": "GaN", "note": "Its cell has 9 Å², with an electrode strained by up to 5%. The film is reconstructed at the face that the polarisation points towards, which can move a barrier by several tenths of an eV. ", "HSE06's edges on r²SCAN+rVV10's line-up": 0.28}, {"member": "Ga₀.₆₇Sc₀.₃₃N", "note": "Its cell has 28 Å², with an electrode strained by up to 5%. The film is reconstructed at the face that the polarisation points towards, which can move a barrier by several tenths of an eV. It has doubts on a rough line-up. ", "HSE06's edges on r²SCAN+rVV10's line-up": 1.21}, {"member": "Zn₀.₆₇Mg₀.₃₃O", "note": "Its cell has 27 Å², with an electrode strained by up to 7%. The film is reconstructed at the face that the polarisation points towards, which can move a barrier by several tenths of an eV. It has doubts on the k-mesh. ", "HSE06's edges on r²SCAN+rVV10's line-up": -0.84}]}, {"quantity": "the electron barrier at the top electrode, with the polarisation pointing away from it, in eV", "methods_and_checks": ["Each is a shorted, periodic stack at 0 K, relaxed in r²SCAN+rVV10 in VASP from one domain, with interfaces that the learned potential PET-MAD proposed. The other methods are single points on that structure. The electrodes are strained onto the film, by amounts and in cells that can differ between members. An alloy is one ordered arrangement. A stack with an electrode of pure Fe, Co or Ni has collinear spin, and any other has no spin, even if it's magnetic. A barrier is the distance from the Fermi level to the film's band edge, extrapolated to its outermost cations along the straight line of the electrostatic potential at its middle's atoms, whose slope is the field. In a polar (001) fluorite that line is fitted with a tail from each face, which falls to 31% a plane, so its field is the one that the middle would have without the faces' distortions. These ideal interfaces miss our marks against measured ones, which are rough, oxidised and full of defects. Our 52 barriers with HSE06's edges are a mean of 0.6 eV (28%) off, counting three that we couldn't calculate as wholly wrong, and their changes between electrodes 0.47 eV (94%), with 71% of signs right. In GaN the Fermi level always came out too near the valence band, by up to 1.2 eV. In our own tests, HSE06 in the whole stack differed from its edges alone by a mean of 0.15 eV, and by up to 0.7 (25%). An electrode twice as thick moved two stacks' barriers by up to 0.07 eV (3%), and Quantum ESPRESSO matched VASP's PBEsol barriers to a mean of 0.01 eV (under 1%). Faces of nearly the same energy can have very different barriers, and the search can miss a lower one. Between HfO₂, Hf₀.₅Zr₀.₅O₂ and ZrO₂ on one electrode, beyond the usual shift between those films, 30% of the barriers differed by over 0.25 eV (14% of their mean), and the worst by 2.5 eV, which can reverse the change on switching. So such a difference may come from the face that was found, and not from the film or electrode."], "members": [{"member": "AlN", "note": "Its cell has 8 Å², with an electrode strained by up to 3%.", "r²SCAN+rVV10": 0.71, "PBEsol": 0.37, "LDA": 0.49, "RPBE": 0.45, "TASK": 1.36}, {"member": "Al₀.₆₇Sc₀.₃₃N", "note": "Its cell has 28 Å², with an electrode strained by up to 7%. It has doubts on spin.", "r²SCAN+rVV10": 0.57, "PBEsol": 0.42, "LDA": 0.4, "RPBE": 0.49, "TASK": 0.78}, {"member": "Al₀.₇₅Sc₀.₂₅N", "note": "Its cell has 36 Å², with an electrode strained by up to 7%.", "r²SCAN+rVV10": 1.18, "PBEsol": 1.0, "LDA": 0.96, "RPBE": 1.08, "TASK": 1.42}, {"member": "GaN", "note": "Its cell has 9 Å², with an electrode strained by up to 5%. The film is reconstructed at the face that the polarisation points towards, which can move a barrier by several tenths of an eV. ", "r²SCAN+rVV10": -0.09, "PBEsol": -0.17, "LDA": -0.11, "RPBE": -0.14}, {"member": "Ga₀.₆₇Sc₀.₃₃N", "note": "Its cell has 28 Å², with an electrode strained by up to 5%. The film is reconstructed at the face that the polarisation points towards, which can move a barrier by several tenths of an eV. It has doubts on a rough line-up. ", "r²SCAN+rVV10": 0.88, "PBEsol": 0.66, "LDA": 0.71, "RPBE": 0.76}, {"member": "Zn₀.₆₇Mg₀.₃₃O", "note": "Its cell has 27 Å², with an electrode strained by up to 7%. The film is reconstructed at the face that the polarisation points towards, which can move a barrier by several tenths of an eV. It has doubts on the k-mesh. ", "r²SCAN+rVV10": -1.23, "PBEsol": -1.21, "LDA": -1.2, "RPBE": -1.18}], "agreement": {"margin": 0.05, "all methods": {"on_each_member's_sign": {"agree": 6, "disagree": 0}, "on_each_pair's_order": {"agree": 14, "disagree": 0, "too_close_to_tell": 1}}, "PBEsol against r²SCAN+rVV10": {"on_each_member's_sign": {"agree": 6, "disagree": 0}, "on_each_pair's_order": {"agree": 14, "disagree": 0, "too_close_to_tell": 1}, "mean_difference": -0.158, "mean_absolute_difference_as_percent_of_the_mean_size": 21.2, "mean_absolute_difference_in_changes_between_members_as_percent_of_their_mean_size": 14.9}, "LDA against r²SCAN+rVV10": {"on_each_member's_sign": {"agree": 6, "disagree": 0}, "on_each_pair's_order": {"agree": 15, "disagree": 0}, "mean_difference": -0.128, "mean_absolute_difference_as_percent_of_the_mean_size": 17.8, "mean_absolute_difference_in_changes_between_members_as_percent_of_their_mean_size": 12.3}, "RPBE against r²SCAN+rVV10": {"on_each_member's_sign": {"agree": 6, "disagree": 0}, "on_each_pair's_order": {"agree": 14, "disagree": 0, "too_close_to_tell": 1}, "mean_difference": -0.0933, "mean_absolute_difference_as_percent_of_the_mean_size": 14.2, "mean_absolute_difference_in_changes_between_members_as_percent_of_their_mean_size": 11.8}, "TASK against r²SCAN+rVV10": {"on_each_member's_sign": {"agree": 3, "disagree": 0}, "on_each_pair's_order": {"agree": 3, "disagree": 0}, "mean_difference": 0.367, "mean_absolute_difference_as_percent_of_the_mean_size": 44.7, "mean_absolute_difference_in_changes_between_members_as_percent_of_their_mean_size": 72.1}}}, {"quantity": "the upward polarisation in the film's middle, as a share of the bulk's at the same strain, after relaxing from the upward state", "methods_and_checks": ["Each is a shorted, periodic stack at 0 K, relaxed in r²SCAN+rVV10 in VASP from one domain, with interfaces that the learned potential PET-MAD proposed. The other methods are single points on that structure. The electrodes are strained onto the film, by amounts and in cells that can differ between members. An alloy is one ordered arrangement. A stack with an electrode of pure Fe, Co or Ni has collinear spin, and any other has no spin, even if it's magnetic. The barriers' changes on switching also miss our mark. Eight are a mean of 0.7 eV (130%) from measured ones, which is worse than guessing no change. SrRuO₃'s screening length on BaTiO₃ is 2.1 and 3.4 times two measured ones. An electrode twice as thick moved two stacks' changes by 0.05 eV (14 and 10%). Faces of nearly the same energy can have very different barriers, and the search can miss a lower one. Between HfO₂, Hf₀.₅Zr₀.₅O₂ and ZrO₂ on one electrode, beyond the usual shift between those films, 30% of the barriers differed by over 0.25 eV (14% of their mean), and the worst by 2.5 eV, which can reverse the change on switching. So such a difference may come from the face that was found, and not from the film or electrode."], "members": [{"member": "AlN", "note": "Its cell has 8 Å², with an electrode strained by up to 3%.", "r²SCAN+rVV10": 1.04}, {"member": "Al₀.₆₇Sc₀.₃₃N", "note": "Its cell has 28 Å², with an electrode strained by up to 7%. It has doubts on spin.", "r²SCAN+rVV10": 1.07}, {"member": "Al₀.₇₅Sc₀.₂₅N", "note": "Its cell has 36 Å², with an electrode strained by up to 7%.", "r²SCAN+rVV10": 1.02}, {"member": "GaN", "note": "Its cell has 9 Å², with an electrode strained by up to 5%. The film is reconstructed at the face that the polarisation points towards, which can move a barrier by several tenths of an eV. ", "r²SCAN+rVV10": 1.02}, {"member": "Ga₀.₆₇Sc₀.₃₃N", "note": "Its cell has 28 Å², with an electrode strained by up to 5%. The film is reconstructed at the face that the polarisation points towards, which can move a barrier by several tenths of an eV. It has doubts on a rough line-up. ", "r²SCAN+rVV10": 1.03}, {"member": "Zn₀.₆₇Mg₀.₃₃O", "note": "Its cell has 27 Å², with an electrode strained by up to 7%. The film is reconstructed at the face that the polarisation points towards, which can move a barrier by several tenths of an eV. It has doubts on the k-mesh. ", "r²SCAN+rVV10": 1.05}]}, {"quantity": "the top electrode's electron barrier with the polarisation pointing away from it, less that with it pointing towards it, in eV", "methods_and_checks": ["Each is a shorted, periodic stack at 0 K, relaxed in r²SCAN+rVV10 in VASP from one domain, with interfaces that the learned potential PET-MAD proposed. The other methods are single points on that structure. The electrodes are strained onto the film, by amounts and in cells that can differ between members. An alloy is one ordered arrangement. A stack with an electrode of pure Fe, Co or Ni has collinear spin, and any other has no spin, even if it's magnetic. A barrier is the distance from the Fermi level to the film's band edge, extrapolated to its outermost cations along the straight line of the electrostatic potential at its middle's atoms, whose slope is the field. In a polar (001) fluorite that line is fitted with a tail from each face, which falls to 31% a plane, so its field is the one that the middle would have without the faces' distortions. A cubic electrode on a perovskite starts from one registry in both polarities, and otherwise each polarity has its own lowest interfaces. A change in their bonding can outweigh the imperfect screening, and reverse the sign. The barriers' changes on switching also miss our mark. Eight are a mean of 0.7 eV (130%) from measured ones, which is worse than guessing no change. SrRuO₃'s screening length on BaTiO₃ is 2.1 and 3.4 times two measured ones. An electrode twice as thick moved two stacks' changes by 0.05 eV (14 and 10%). Faces of nearly the same energy can have very different barriers, and the search can miss a lower one. Between HfO₂, Hf₀.₅Zr₀.₅O₂ and ZrO₂ on one electrode, beyond the usual shift between those films, 30% of the barriers differed by over 0.25 eV (14% of their mean), and the worst by 2.5 eV, which can reverse the change on switching. So such a difference may come from the face that was found, and not from the film or electrode."], "members": [{"member": "AlN", "note": "Its cell has 8 Å², with an electrode strained by up to 3%.", "r²SCAN+rVV10": -1.95, "PBEsol": -1.87, "LDA": -1.84, "RPBE": -1.87, "TASK": -2.06}, {"member": "Al₀.₆₇Sc₀.₃₃N", "note": "Its cell has 28 Å², with an electrode strained by up to 7%. It has doubts on spin.", "r²SCAN+rVV10": -1.19, "PBEsol": -1.02, "LDA": -0.98, "RPBE": -1.07, "TASK": -1.36}, {"member": "Al₀.₇₅Sc₀.₂₅N", "note": "Its cell has 36 Å², with an electrode strained by up to 7%.", "r²SCAN+rVV10": -0.47, "PBEsol": -0.38, "RPBE": -0.41, "TASK": -0.55}, {"member": "GaN", "note": "Its cell has 9 Å², with an electrode strained by up to 5%. The film is reconstructed at the face that the polarisation points towards, which can move a barrier by several tenths of an eV. ", "r²SCAN+rVV10": -1.08, "PBEsol": -0.85, "LDA": -0.83, "RPBE": -0.9}, {"member": "Ga₀.₆₇Sc₀.₃₃N", "note": "Its cell has 28 Å², with an electrode strained by up to 5%. The film is reconstructed at the face that the polarisation points towards, which can move a barrier by several tenths of an eV. It has doubts on a rough line-up. "}, {"member": "Zn₀.₆₇Mg₀.₃₃O", "note": "Its cell has 27 Å², with an electrode strained by up to 7%. The film is reconstructed at the face that the polarisation points towards, which can move a barrier by several tenths of an eV. It has doubts on the k-mesh. ", "r²SCAN+rVV10": -1.74, "PBEsol": -1.35, "LDA": -1.34, "RPBE": -1.51}]}, {"quantity": "the top electrode's effective screening length, in Å", "methods_and_checks": ["Each is a shorted, periodic stack at 0 K, relaxed in r²SCAN+rVV10 in VASP from one domain, with interfaces that the learned potential PET-MAD proposed. The other methods are single points on that structure. The electrodes are strained onto the film, by amounts and in cells that can differ between members. An alloy is one ordered arrangement. A stack with an electrode of pure Fe, Co or Ni has collinear spin, and any other has no spin, even if it's magnetic. A barrier is the distance from the Fermi level to the film's band edge, extrapolated to its outermost cations along the straight line of the electrostatic potential at its middle's atoms, whose slope is the field. In a polar (001) fluorite that line is fitted with a tail from each face, which falls to 31% a plane, so its field is the one that the middle would have without the faces' distortions. The effective screening length is ε₀ times the barrier's change on switching, over the displacement field's. A cubic electrode on a perovskite starts from one registry in both polarities, and otherwise each polarity has its own lowest interfaces. A change in their bonding can outweigh the imperfect screening, and reverse the sign. The barriers' changes on switching also miss our mark. Eight are a mean of 0.7 eV (130%) from measured ones, which is worse than guessing no change. SrRuO₃'s screening length on BaTiO₃ is 2.1 and 3.4 times two measured ones. An electrode twice as thick moved two stacks' changes by 0.05 eV (14 and 10%). Faces of nearly the same energy can have very different barriers, and the search can miss a lower one. Between HfO₂, Hf₀.₅Zr₀.₅O₂ and ZrO₂ on one electrode, beyond the usual shift between those films, 30% of the barriers differed by over 0.25 eV (14% of their mean), and the worst by 2.5 eV, which can reverse the change on switching. So such a difference may come from the face that was found, and not from the film or electrode."], "members": [{"member": "AlN", "note": "Its cell has 8 Å², with an electrode strained by up to 3%.", "r²SCAN+rVV10": -0.06}, {"member": "Al₀.₆₇Sc₀.₃₃N", "note": "Its cell has 28 Å², with an electrode strained by up to 7%. It has doubts on spin.", "r²SCAN+rVV10": -0.045}, {"member": "Al₀.₇₅Sc₀.₂₅N", "note": "Its cell has 36 Å², with an electrode strained by up to 7%.", "r²SCAN+rVV10": -0.017}, {"member": "GaN", "note": "Its cell has 9 Å², with an electrode strained by up to 5%. The film is reconstructed at the face that the polarisation points towards, which can move a barrier by several tenths of an eV. ", "r²SCAN+rVV10": -0.034}, {"member": "Ga₀.₆₇Sc₀.₃₃N", "note": "Its cell has 28 Å², with an electrode strained by up to 5%. The film is reconstructed at the face that the polarisation points towards, which can move a barrier by several tenths of an eV. It has doubts on a rough line-up. "}, {"member": "Zn₀.₆₇Mg₀.₃₃O", "note": "Its cell has 27 Å², with an electrode strained by up to 7%. The film is reconstructed at the face that the polarisation points towards, which can move a barrier by several tenths of an eV. It has doubts on the k-mesh. ", "r²SCAN+rVV10": -0.085}]}, {"quantity": "the field along the polarisation, in MV/cm", "methods_and_checks": ["Each is a shorted, periodic stack at 0 K, relaxed in r²SCAN+rVV10 in VASP from one domain, with interfaces that the learned potential PET-MAD proposed. The other methods are single points on that structure. The electrodes are strained onto the film, by amounts and in cells that can differ between members. An alloy is one ordered arrangement. A stack with an electrode of pure Fe, Co or Ni has collinear spin, and any other has no spin, even if it's magnetic. A barrier is the distance from the Fermi level to the film's band edge, extrapolated to its outermost cations along the straight line of the electrostatic potential at its middle's atoms, whose slope is the field. In a polar (001) fluorite that line is fitted with a tail from each face, which falls to 31% a plane, so its field is the one that the middle would have without the faces' distortions. A cubic electrode on a perovskite starts from one registry in both polarities, and otherwise each polarity has its own lowest interfaces. A change in their bonding can outweigh the imperfect screening, and reverse the sign. The barriers' changes on switching also miss our mark. Eight are a mean of 0.7 eV (130%) from measured ones, which is worse than guessing no change. SrRuO₃'s screening length on BaTiO₃ is 2.1 and 3.4 times two measured ones. An electrode twice as thick moved two stacks' changes by 0.05 eV (14 and 10%). Faces of nearly the same energy can have very different barriers, and the search can miss a lower one. Between HfO₂, Hf₀.₅Zr₀.₅O₂ and ZrO₂ on one electrode, beyond the usual shift between those films, 30% of the barriers differed by over 0.25 eV (14% of their mean), and the worst by 2.5 eV, which can reverse the change on switching. So such a difference may come from the face that was found, and not from the film or electrode."], "members": [{"member": "AlN", "note": "Its cell has 8 Å², with an electrode strained by up to 3%.", "r²SCAN+rVV10": 11.17, "PBEsol": 10.68, "LDA": 10.55, "RPBE": 10.68, "TASK": 11.77}, {"member": "Al₀.₆₇Sc₀.₃₃N", "note": "Its cell has 28 Å², with an electrode strained by up to 7%. It has doubts on spin.", "r²SCAN+rVV10": 6.78, "PBEsol": 5.84, "LDA": 5.62, "RPBE": 6.1, "TASK": 7.79}, {"member": "Al₀.₇₅Sc₀.₂₅N", "note": "Its cell has 36 Å², with an electrode strained by up to 7%.", "r²SCAN+rVV10": 2.68, "PBEsol": 2.18, "LDA": 2.03, "RPBE": 2.32, "TASK": 3.13}, {"member": "GaN", "note": "Its cell has 9 Å², with an electrode strained by up to 5%. The film is reconstructed at the face that the polarisation points towards, which can move a barrier by several tenths of an eV. ", "r²SCAN+rVV10": 5.96, "PBEsol": 4.69, "LDA": 4.61, "RPBE": 5.0}, {"member": "Ga₀.₆₇Sc₀.₃₃N", "note": "Its cell has 28 Å², with an electrode strained by up to 5%. The film is reconstructed at the face that the polarisation points towards, which can move a barrier by several tenths of an eV. It has doubts on a rough line-up. "}, {"member": "Zn₀.₆₇Mg₀.₃₃O", "note": "Its cell has 27 Å², with an electrode strained by up to 7%. The film is reconstructed at the face that the polarisation points towards, which can move a barrier by several tenths of an eV. It has doubts on the k-mesh. ", "r²SCAN+rVV10": 9.66, "PBEsol": 7.51, "LDA": 7.42, "RPBE": 8.37}]}]}